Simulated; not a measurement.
{"formula": "FeSeS", "space_group": "Pmn2_1", "property": "refractive index and optical absorption", "method": {"name": "r²SCAN by independent particles, moved to HSE06's gap, without excitons, local fields, phonons or spin–orbit coupling", "program": "dft", "known_error": "In our tests on 54 crystals with direct gaps over 1.2 eV, it missed the refractive index measured below the gap by 3% on average, while Abbe numbers were about a quarter too high, and absorption near the edge was often only half the measured."}, "notes": ["The onsets share the error of HSE06's gap. In our tests on eight compounds of Cr, Fe, Co or Ni without moments, HSE06's gap was always wider than the measured one, by 0.5 to 2.3 eV, about as much as it lay above plain r²SCAN's.", "Coordinates of k are in the reciprocal axes of the conventional cell."], "caution": "Some of these results are doubtful; see the notes after them.", "structure": {"cell": {"a": 3.482, "b": 4.615, "c": 5.583}, "sites": [["Fe", "2a", 0, 0.2353, 0], ["Se", "2a", 0, 0.4583, 0.3757], ["S", "2a", 0, 0.0419, 0.6297]], "relaxed_in": "r²SCAN", "starting_structure": "a calculated one from the Open Quantum Materials Database"}, "values": {"refractive_index_at_long_wavelengths": 3.7, "electronic_permittivity": 13.7, "refractive_index_at_589_nm": 4.48, "refractive_index_at_589_nm_by_polarisation": {"along a": 4.15, "along b": 4.81, "along c": 4.45}, "birefringence_at_long_wavelengths": 0.396, "birefringence_at_589_nm": 0.662, "abbe_number": null, "onset_of_direct_absorption_at_1_per_μm_eV": 2.3, "onset_above_band_gap_eV": 0.43, "onset_of_direct_absorption_at_10_per_μm_eV": 2.37, "direct_absorption_at_589_nm_per_μm": 0, "efficiency_of_an_ideal_solar_cell_0.5_μm_thick_by_direct_absorption_percent": 12.7}, "ground_state": {"method": "r²SCAN", "program": "dft", "energy_above_hull_meV_per_atom": 33, "magnetic_order": "none"}, "notes_on_the_results": {"notes": ["Every transition is moved up by 0.88 eV, which makes the least direct gap 2.30 eV, as in HSE06. The band gap in HSE06 is 1.87 eV, and without phonons nothing is absorbed between the two.", "The transition across r²SCAN's least direct gap, at a point near k = (0.15, 0.45, 0), is weak: its Kane energy 2|p|²/m is 0.31 eV, as a mean over polarisations (0.00 along a, 0.89 along b and 0.02 along c). The first transition at that point whose mean Kane energy is 1 eV or more lies 1.99 eV higher. But absorption is strong just above that gap, so the transition across the least direct gap doesn't describe the edge.", "The polarisations' onsets lie close together: their spread, from where one reaches 1 per μm to where all do, is 0.02 eV.", "Up to 9 eV, the mean ε₂, smoothed by 0.1 eV, has peaks of 24 at 3.7 eV and 17 at 4.9 eV.", "The mean index rises by 0.7205 from 656 to 486 nm, for an Abbe number of 4.8, which doesn't count, since the crystal absorbs at or near those wavelengths.", "Sunlight (AM1.5G) offers 17.8 mA/cm² above the band gap of 1.87 eV, of which a film 500 nm thick on a mirror, with no reflection at its front, absorbs 8.9 by direct transitions. With only the radiative loss of a perfect absorber with that gap, a film's efficiency would be 12.7%. With so indirect a gap a real film also absorbs with a phonon's help, as silicon does, and could be far more efficient.", "If this gap lies between the filled and the empty d levels of Fe, HSE06 may overstate it, since in pyrite it sets such levels over 1 eV farther apart than GW does (Zhang and Jiang, 2021, Front. Chem. 9, 747972). The onsets would then be too high, and the index too low.", "The remaining notes are on the crystal's structure and ground state.", "Another structure of this formula, one from Alexandria in space group P2_1/c, lies 7 meV per atom below the crystal.", "At its size, the gap in r²SCAN is typically 20 to 40% too narrow, by our tests, and can be under half the real one."]}, "run_times": {"this_property": ["HSE06 single point with band energies (6 atoms, 192 k-points, bands at 8 k-points): 22 s on 16 vCPUs (AMD EPYC).", "r²SCAN single point with independent-particle optics (6 atoms, 200 k-points, 100-point k-mesh for the optics, 68 bands, k·p interpolation between the k-points): 29 s on 4 vCPUs (AMD EPYC).", "r²SCAN single point with independent-particle optics (6 atoms, 200 k-points, 1 k-point for the optics, 19 empty bands): 15 s on 4 vCPUs (AMD EPYC).", "Together these used 8.8 vCPU-minutes."]}}